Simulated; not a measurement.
{"step": "SiH2(CH3)2* → SiH(CH3)2* + H*", "face": "Mo(110)", "about": "Part of a network of reactions for the thermal atomic layer deposition of Mo on itself. The slab was cut from the crystal at rev-vdW-DF2's lattice (a = 3.149 Å), and is 6.7 Å thick, with its lowest 50% of atoms held. In rev-vdW-DF2's tests of this slab with Cl, CO and an adatom, a finer k-mesh than the energies' moved an energy of adsorption by up to 0.03 eV (1.5%), a wider cell (where the site was the same) by 0.02 eV (0.8%), and more held layers by 0.02 eV (0.9%), where the percentages are of those energies' mean size. ", "method": "Plane-wave PAW DFT in our DFT code. rev-vdW-DF2 made the structures and vibrations, from starts that learned potentials proposed, and r²SCAN+rVV10, optB88-vdW and RPBE are single points on those structures. optB88-vdW is close kin to rev-vdW-DF2, so their agreement shows little, and RPBE has no dispersion, so it binds large fragments too weakly. A star marks what is adsorbed. Each fragment is alone in its cell on a clean face, where a film that grows is crowded and rough. Energies are electronic, with no zero-point energy unless they say so. The slab is Mo64, with its lowest 32 atoms held, in a cell of 1.12 nm² by 25 Å, with a dipole correction. Its k-mesh is 2×2 shifted for structures and 3×3 for energies, which are extrapolated from a Gaussian smearing of 0.2 eV. Each energy had a search for lower electronic states. rev-vdW-DF2's also tested for a magnet, and the other methods have spin only where it found one. Wavenumbers are with the slab held still, so by the reduced mass the stretch of a bond to one of its atoms is too low, by up to about half where that atom is much the lighter. Reactants and products are each at their lowest found, and apart, from runs that aren't among those timed here. For a metal complex that any cycle doses, a whole silane, H2, O2, O3 and N2O, that is only among the forms in which it lands from the gas. Free molecules and solids were relaxed in rev-vdW-DF2 too, in cells and meshes of their own, and each method has one cutoff for them and the slab. Atoms count as bonded within 1.22 times the sum of their covalent radii plus 0.1 Å, and hollows of different stacking aren't told apart.", "search": "The learned potential PET-MAD began 18 scans and 40 guesses with the bonds half made, and refined the lowest, which it also tried at 24 other places. Another learned potential climbed from 32 copies of the lowest tops. DFT tried 1 of the lowest paths, and a lower one may exist. Moves between sites and conformers are taken to be faster than the step. One calculator jumped between all these structures, which is the likely cause of any warning on its trajectory's energy.", "known_errors": ["Against 15 barriers of small molecules on Ru, Rh, Ir and NiAl, derived from measurements (three are those of functionals that match molecular beams, one of them RPBE), the mean absolute error was 0.41 eV (46% of the mean size) in rev-vdW-DF2, 0.50 (55%) in r²SCAN+rVV10, 0.35 (39%) in optB88-vdW and 0.16 (18%) in RPBE. On average rev-vdW-DF2 put the 7 from the gas 0.56 eV (77%) too low, the 5 splittings on the surface 0.29 eV (31%) too low and the 3 recombinations 0.28 eV (22%) too high. In rev-vdW-DF2, 29 differences between them of over 0.2 eV (0.87 on average) were 58% off, and 86% had the right sign. So rev-vdW-DF2 missed our pass mark (0.2 eV and 25%, with differences under 50% off and 85% right in sign). RPBE met it. Trends between faces are barely tested. No measured case had a halogen, a precursor or a large ligand, or was on Mo or a silicide.", "A random 162 steps were searched again on PET-MAD alone, about three times as hard and from another seed. In rev-vdW-DF2 its top was over 0.1 eV lower (about 14% of a typical barrier) in 24, and that much higher in 11. Only 10 of the lower ones were converged saddles that lead to the products, and those were at most 0.5 eV lower.", "As a test of the program alone, VASP made r²SCAN+rVV10 single points on the same structures for 1099 steps of smaller fragments without spin. Its barriers differed from our DFT code's by a mean 0.004 eV (0.6% of their mean size), and by at most 0.03."], "outcome": "The top is a saddle that was converged on DFT's forces, with a negative curvature along its mode. DFT relaxations from its two sides gave the structures before and after it. Those could stop at 0.05 eV/Å, so either may be a shelf and no true minimum.", "top_above_the_reactants_eV": {"rev-vdW-DF2": 0.02, "r²SCAN+rVV10": 0.02, "optB88-vdW": 0.02, "RPBE": 0.02, "range": "0.00 eV, of values near zero (0.00 eV without RPBE)"}, "top_above_the_free_molecule_eV": {"rev-vdW-DF2": -2.1, "r²SCAN+rVV10": -2.39, "optB88-vdW": -1.96, "RPBE": -1.14, "range": "1.25 eV, 66% of their mean size (0.43 eV without RPBE)", "signs": "agree"}, "reaction_energy_eV": {"rev-vdW-DF2": -0.31, "r²SCAN+rVV10": -0.32, "optB88-vdW": -0.31, "RPBE": -0.3, "range": "0.02 eV, 6% of their mean size (0.01 eV without RPBE)", "signs": "agree"}, "rates": {"about": "By transition-state theory, at kT/h over the highest in free energy of the top and the two sides, with no tunnelling, diffusion or count of equivalent paths. Where two fragments meet, a constant is per site, and is to be multiplied by both coverages. The adsorbate's atoms vibrate harmonically on a rigid slab, with imaginary modes and those under 50 cm⁻¹ raised to that, which understates the entropy of what is loosely bound.", "°C": [200, 300, 400], "forward": {"rev-vdW-DF2_zero_point_change_to_the_top_eV": -0.03, "rev-vdW-DF2_prefactor_over_the_top_at_300_°C_per_s": "3.8e+12", "log10_rate_constant_per_s": {"rev-vdW-DF2": [12.7, 12.7, 12.7], "r²SCAN+rVV10": [12.7, 12.7, 12.7], "optB88-vdW": [12.7, 12.7, 12.7], "RPBE": [12.7, 12.7, 12.7], "range": [0.0, 0.0, 0.0], "range_without_RPBE": [0.0, 0.0, 0.0]}}, "backward": {"rev-vdW-DF2_zero_point_change_to_the_top_eV": -0.03, "rev-vdW-DF2_prefactor_over_the_top_at_300_°C_per_s": "8.1e+12", "log10_rate_constant_per_s": {"rev-vdW-DF2": [9.7, 10.3, 10.7], "r²SCAN+rVV10": [9.5, 10.1, 10.6], "optB88-vdW": [9.6, 10.3, 10.7], "RPBE": [9.8, 10.4, 10.8], "range": [0.3, 0.3, 0.2], "range_without_RPBE": [0.2, 0.2, 0.1]}}, "from_the_gas": {"about": "Of an ideal gas that is trapped at every collision, and then either leaves or takes this step, on 15 sites a nm².", "collisions_per_site_and_s_at_10_Pa": [10000.0, 9500.0, 8700.0], "log10_chance_per_collision": {"rev-vdW-DF2": [0.0, 0.0, 0.0], "r²SCAN+rVV10": [0.0, 0.0, 0.0], "optB88-vdW": [0.0, 0.0, 0.0], "RPBE": [0.0, 0.0, 0.0], "range": [0.0, 0.0, 0.0], "range_without_RPBE": [0.0, 0.0, 0.0]}}}, "in_rev-vdW-DF2": {"apart": {"SiH2(CH3)2*": "Si to 3 Mo; H to 1 Mo (×2)", "SiH(CH3)2*": "Si to 3 Mo; H to 1 Mo (×2); C to 1 Mo", "H*": "H to 3 Mo"}, "along_the_path": {"before": {"eV_against_the_top_on_the_structures_mesh": -0.01, "parting_Si5–H6_Å": 1.76, "bonded": "Si to 3 Mo; H to 1 Mo (×2)"}, "top": {"eV_against_the_top_on_the_structures_mesh": 0.0, "parting_Si5–H6_Å": 1.91, "bonded": "Si to 3 Mo; H to 1 Mo (×2)"}, "after": {"eV_against_the_top_on_the_structures_mesh": -0.34, "parting_Si5–H6_Å": 3.27, "bonded": "Si to 3 Mo; H to 3 Mo; H to 1 Mo"}}, "at_the_top": {"bonds_to_the_slab_Å": {"Si5–Mo(s)": [2.56, 2.61, 2.83], "H6–Mo(s)": [1.8], "H7–Mo(s)": [1.83]}, "own_bonds_Å": {"C1–Si5": 1.92, "Si5–H7": 1.71, "Si5–C8": 1.89}, "bader_charge_e": -0.57, "bader_charges_e": {"C1": -0.71, "Si5": 1.73, "C8": -0.69}, "work_function_eV": {"clean": 4.84, "with_it": 4.36}, "d_band_centre_of_the_bonded_atoms_when_clean_eV": -0.21, "largest_move_of_a_slab_atom_Å": 0.08, "wavenumbers_cm-1": "260i 71 118 135 160 172 205 228 244 293 472 600 611 664 711 720 753 813 1117 1223 1271 1309 1390 1398 1402 1513 1618 2615 2929 2944 3012 3016 3018", "structure_Å": "C1 0.00 0.00 2.77; H2 0.64 0.63 3.41; H3 -0.46 -0.80 3.37; H4 0.73 -0.55 2.11; Si5 -1.40 1.11 2.07; H6 -0.10 2.46 1.72; H7 -2.58 -0.12 1.89; C8 -2.19 1.90 3.60; H9 -1.48 2.60 4.07; H10 -2.46 1.12 4.33; H11 -3.09 2.45 3.33; Mo(s) -2.64 -0.01 0.06; Mo(s) 0.16 -0.08 0.04; Mo(s) -0.80 2.58 0.07"}}, "doubts": ["Some of these results are doubtful; see the notes after them."], "notes_on_the_results": {"doubts": ["On PET-MAD the molecule broke as it landed in 71 of 112 tries, so it probably also has a faster way to split than this one."]}, "run_times": ["a search for a fragment's poses with the learned potential PET-MAD (75 atoms): 622 s on 16 vCPUs (AMD EPYC).", "a search for a step's saddles with the learned potential PET-MAD (75 atoms): 747 s on 16 vCPUs (AMD EPYC).", "rev-vdW-DF2 search for a saddle and its ends in our DFT code, with the learned potential PET-MAD choosing the steps (75 atoms): 376 s on 16 vCPUs (AMD EPYC).", "rev-vdW-DF2 relaxation of a slab in our DFT code (64 atoms): 29 s on 16 vCPUs (AMD EPYC).", "rev-vdW-DF2 single point on a slab in our DFT code, with a search for lower electronic states, 3 runs (64 to 75 atoms): 20 to 672 s each on 16 vCPUs (AMD EPYC, Intel Xeon).", "r²SCAN+rVV10 single point on a slab in our DFT code, with a search for lower electronic states, 2 runs (64 to 75 atoms): 148 to 166 s each on 16 vCPUs (AMD EPYC).", "optB88-vdW single point on a slab in our DFT code, with a search for lower electronic states, 2 runs (64 to 75 atoms): 41 to 80 s each on 16 vCPUs (AMD EPYC).", "RPBE single point on a slab in our DFT code, with a search for lower electronic states, 2 runs (64 to 75 atoms): 41 to 45 s each on 16 vCPUs (AMD EPYC).", "searches for saddles and their ends with a learned potential, and not DFT (75 atoms): 20 s on one shared H100.", "rev-vdW-DF2 force constants of an adsorbate by finite differences in our DFT code, 2 runs (75 atoms): 630 to 836 s each on 16 vCPUs (Intel Xeon)."]}